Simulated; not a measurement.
{"material": "amorphous Ti₅₃Ta₂₇La₂₀ oxide", "family": "optical oxide films and glasses", "design": {"base": "Ti", "second": "La", "second_percent": 20, "third": "Ta", "third_percent": 27, "fourth": null, "fourth_percent": 0}, "nominal_atomic_percent": {"La": 6.59, "O": 67.05, "Ta": 8.9, "Ti": 17.46}, "method": "One cell of this glass, which learned potentials quenched from the melt and DFT then relaxed. One cell's values scatter about the glass's. Springs kept the hot anions from pairing. So fast a quench leaves more disorder than a real glass has, and the composition may really crystallise or unmix. VASP then calculated the cells in r²SCAN+rVV10 at one k-point, without spin. A cell counts as relaxed if no force is over 0.15 eV/Å. A learned potential proposes how the ions follow a strain or a field, and directions in which it slides are pinned. That can leave one cell's modulus a fifth too high. The moduli are Voigt's averages, an upper bound. Neighbours are counted within 1.32 times the cation's usual distance to its three nearest anions, and their means are over the cations. The mean bond length averages each kind of bond's median. The formation energy is from the elements' crystals and molecules, whose runs had their own cutoff and k-meshes, with no correction. The electrons' responses are plain r²SCAN's. The spectrum is of independent electrons on a finer mesh, with the empty bands raised by HSE06's shift. Tauc's line is fitted where α is 30,000 to 200,000 per cm, and no gap is given where it ends well below the cells' lowest transitions. The index is at 633 nm, from ε∞ in a finite field, with that spectrum's dispersion.", "check_against_measurements": {"summary": "Against measurements on dense films and bulk glasses of oxides and oxynitrides, this method's mean error, and its root-mean-square error in a change, were: density 1% low and 5% (45 cases); Young's modulus 18% low and 21% (29 cases); index 1% high and 3% (34 cases); dielectric constant κ 3% low and 37% (76 cases); Tauc gap 13% low and 23% (31 cases, and 1 with no value). Over amorphous materials of all sorts, they were 1% high and 2% for 50 bond lengths, and 1% high and 13% for 53 coordination numbers. No formation energy or thermal conductivity was compared.", "properties": {"density": {"bar": "met", "least_change_taken_as_resolved": "12%"}, "Young's modulus": {"bar": "missed, with an error in a change of 21% (23% among films), against a bar of 11% and 64% for predicting no change", "least_change_taken_as_resolved": "26%"}, "refractive index": {"bar": "missed, with an error in a change of 4.1% among films, against a bar of 3.5% and 19% for predicting no change", "least_change_taken_as_resolved": "7%"}, "dielectric constant κ": {"bar": "missed, with an error in a change of 37% (45% among films), against a bar of 15% and 90% for predicting no change", "least_change_taken_as_resolved": "57%"}, "Tauc gap": {"bar": "missed, with an error in a change of 23%, against a bar of 9% and 39% for predicting no change", "least_change_taken_as_resolved": "26%"}, "mean bond length": {"bar": "missed, with an error in a change of 2.7% among films, against a bar of 2% and 22% for predicting no change", "least_change_taken_as_resolved": "4%"}, "mean coordination number": {"bar": "missed, with an error in a change of 13% (15% among films), against a bar of 10% and 69% for predicting no change", "least_change_taken_as_resolved": "17%"}}}, "atoms_in_the_cell": {"La": 7, "O": 69, "Ta": 9, "Ti": 18}, "density_g_per_cm3": 5.566, "youngs_modulus_gpa": 76.862, "mean_coordination": 5.941, "mean_bond_length_angstrom": 2.108, "formation_energy_ev_per_atom": -3.332, "static_dielectric_constant": 20.702, "refractive_index": 2.169, "tauc_gap_ev": 4.431, "bulk_modulus_gpa": 69.21, "shear_modulus_gpa": 29.227, "electronic_dielectric_constant": 4.494, "hse06_gap_between_levels_at_gamma_ev": 4.444, "failures": [], "structure_from_the_learned_potential": {"cubic_cell_side_angstrom": 11.095, "positions_angstrom": {"La": [[0.454, 4.978, 4.022], [2.871, 3.796, 10.353], [10.493, 10.024, 1.037], [5.742, 0.948, 8.871], [9.529, 2.31, 9.714], [2.288, 7.797, 0.979], [8.181, 4.758, 1.908]], "O": [[6.01, 5.944, 8.864], [0.551, 0.857, 2.395], [0.031, 7.708, 0.754], [1.308, 6.377, 9.991], [1.439, 8.137, 7.798], [9.517, 5.535, 11.053], [2.346, 0.575, 5.601], [9.942, 3.512, 2.869], [1.633, 9.612, 2.913], [5.193, 2.806, 4.278], [3.854, 2.67, 1.171], [8.142, 0.679, 8.313], [10.199, 8.928, 3.243], [3.595, 5.533, 4.532], [5.182, 4.593, 6.473], [3.266, 1.364, 9.265], [10.661, 7.344, 5.475], [1.526, 9.819, 10.862], [5.871, 8.252, 7.513], [3.71, 6.723, 6.807], [10.092, 6.618, 8.302], [2.737, 3.38, 5.233], [6.572, 5.54, 0.237], [1.31, 5.136, 6.414], [4.182, 7.538, 2.717], [9.398, 8.493, 10.154], [10.168, 2.257, 7.332], [8.007, 3.911, 8.419], [2.985, 1.217, 3.337], [2.382, 8.363, 5.233], [7.839, 3.289, 10.971], [9.642, 11.069, 6.367], [7.393, 10.459, 4.749], [6.422, 10.734, 6.857], [8.618, 1.367, 4.303], [7.358, 2.457, 6.382], [2.984, 4.869, 8.328], [6.901, 9.725, 9.613], [3.552, 11.054, 1.109], [8.861, 8.854, 7.515], [7.736, 6.049, 6.825], [4.327, 1.699, 6.787], [1.5, 3.693, 2.142], [9.507, 6.288, 3.15], [5.381, 8.097, 0.235], [3.661, 7.616, 9.443], [5.253, 3.326, 9.59], [1.038, 10.944, 7.773], [4.296, 10.179, 9.837], [9.902, 4.485, 6.17], [1.311, 6.972, 3.23], [8.022, 9.508, 2.248], [7.454, 4.494, 4.657], [3.428, 10.217, 7.424], [1.493, 2.36, 7.257], [5.622, 5.009, 2.64], [9.079, 0.859, 1.888], [0.216, 1.693, 4.663], [0.601, 10.112, 5.276], [3.764, 5.823, 0.608], [7.116, 7.046, 2.342], [5.968, 1.041, 0.023], [7.97, 8.047, 5.114], [5.719, 6.75, 5.131], [0.197, 3.918, 9.15], [9.751, 11.078, 10.154], [6.112, 0.743, 2.735], [1.608, 1.655, 0.062], [4.926, 9.16, 4.918]], "Ta": [[7.914, 0.7, 6.165], [5.343, 6.533, 1.335], [8.512, 7.878, 3.33], [0.172, 0.938, 6.428], [3.955, 7.452, 4.595], [5.593, 4.619, 4.484], [6.743, 4.358, 9.795], [8.645, 9.929, 9.072], [10.476, 6.834, 10.258]], "Ti": [[2.451, 6.791, 8.503], [1.936, 9.5, 6.756], [5.769, 6.418, 7.166], [2.103, 2.113, 1.825], [9.329, 7.214, 6.787], [2.852, 0.938, 7.54], [1.521, 0.047, 3.841], [4.948, 1.168, 1.389], [3.7, 1.969, 4.992], [3.181, 4.859, 6.447], [10.044, 1.795, 3.189], [2.665, 0.057, 10.659], [8.169, 4.214, 6.473], [0.294, 3.82, 7.419], [7.716, 0.063, 3.002], [6.415, 9.126, 5.844], [5.205, 8.713, 9.614], [0.581, 8.325, 4.205]]}}, "structure_relaxed_by_dft": {"cubic_cell_side_angstrom": 11.086, "positions_angstrom": {"La": [[0.46, 4.958, 4.019], [2.871, 3.845, 10.387], [10.466, 10.004, 1.018], [5.73, 0.957, 8.854], [9.524, 2.316, 9.722], [2.304, 7.818, 0.997], [8.168, 4.775, 1.922]], "O": [[5.983, 5.938, 8.869], [0.545, 0.844, 2.38], [0.043, 7.701, 0.767], [1.321, 6.356, 9.989], [1.412, 8.113, 7.805], [9.514, 5.53, 11.047], [2.321, 0.603, 5.593], [9.923, 3.51, 2.87], [1.648, 9.591, 2.907], [5.203, 2.795, 4.269], [3.869, 2.653, 1.184], [8.128, 0.682, 8.294], [10.201, 8.93, 3.258], [3.606, 5.517, 4.526], [5.168, 4.584, 6.477], [3.257, 1.364, 9.242], [10.665, 7.348, 5.483], [1.525, 9.819, 10.842], [5.847, 8.235, 7.513], [3.691, 6.717, 6.784], [10.088, 6.606, 8.294], [2.745, 3.368, 5.206], [6.588, 5.573, 0.239], [1.303, 5.102, 6.394], [4.181, 7.533, 2.724], [9.425, 8.494, 10.124], [10.151, 2.27, 7.314], [7.985, 3.913, 8.416], [2.982, 1.197, 3.324], [2.373, 8.377, 5.242], [7.839, 3.296, 10.991], [9.635, 11.054, 6.365], [7.389, 10.434, 4.745], [6.403, 10.718, 6.851], [8.614, 1.342, 4.295], [7.343, 2.454, 6.364], [2.979, 4.87, 8.312], [6.905, 9.709, 9.599], [3.55, 11.037, 1.097], [8.842, 8.831, 7.501], [7.715, 6.04, 6.841], [4.327, 1.69, 6.765], [1.504, 3.692, 2.121], [9.517, 6.296, 3.137], [5.362, 8.117, 0.242], [3.666, 7.62, 9.427], [5.243, 3.326, 9.609], [1.033, 10.94, 7.763], [4.298, 10.178, 9.818], [9.879, 4.502, 6.159], [1.333, 6.955, 3.255], [8.025, 9.494, 2.243], [7.444, 4.509, 4.656], [3.418, 10.205, 7.4], [1.485, 2.363, 7.239], [5.621, 4.992, 2.62], [9.054, 0.86, 1.878], [0.21, 1.718, 4.645], [0.601, 10.124, 5.267], [3.766, 5.83, 0.611], [7.095, 7.054, 2.37], [5.99, 1.032, 0.027], [7.97, 8.028, 5.134], [5.71, 6.733, 5.13], [0.211, 3.892, 9.158], [9.742, 0.003, 10.141], [6.074, 0.704, 2.761], [1.618, 1.671, 0.053], [4.921, 9.142, 4.92]], "Ta": [[7.905, 0.697, 6.157], [5.351, 6.556, 1.348], [8.514, 7.883, 3.344], [0.178, 0.937, 6.402], [3.94, 7.454, 4.611], [5.57, 4.62, 4.465], [6.736, 4.362, 9.806], [8.646, 9.928, 9.048], [10.488, 6.825, 10.252]], "Ti": [[2.458, 6.784, 8.494], [1.916, 9.483, 6.774], [5.768, 6.392, 7.164], [2.105, 2.105, 1.809], [9.318, 7.191, 6.779], [2.844, 0.944, 7.522], [1.526, 0.043, 3.824], [4.954, 1.146, 1.383], [3.711, 1.955, 4.97], [3.179, 4.837, 6.435], [10.031, 1.787, 3.173], [2.67, 0.056, 10.631], [8.147, 4.208, 6.455], [0.281, 3.817, 7.418], [7.701, 0.056, 2.996], [6.413, 9.108, 5.857], [5.212, 8.709, 9.595], [0.59, 8.317, 4.21]]}}, "run_times": ["melt and quench on the learned potential PET-MAD-S 1.6 (with VASP's single points, to correct its pressure), 6 runs (103 to 104 atoms): 8,333 to 12,894 s each on 4 vCPUs (AMD EPYC).", "r²SCAN+rVV10 relaxation in VASP, 6 runs (103 to 104 atoms): 512 to 4,664 s each on 16 vCPUs (AMD EPYC, Intel Xeon).", "r²SCAN response to a field in VASP, 4 runs (103 to 104 atoms): 2,698 to 6,943 s each on 16 vCPUs (AMD EPYC, Intel Xeon).", "r²SCAN+rVV10 force constants in VASP, 4 runs (103 to 104 atoms): 977 to 2,395 s each on 16 vCPUs (AMD EPYC, Intel Xeon).", "r²SCAN+rVV10 elastic constants in VASP, 6 runs (103 to 104 atoms): 1,675 to 3,635 s each on 16 vCPUs (AMD EPYC, Intel Xeon).", "HSE06 levels in VASP, 4 runs (103 to 104 atoms): 422 to 857 s each on 16 vCPUs (AMD EPYC, Intel Xeon).", "r²SCAN optical spectrum in VASP, 4 runs (103 to 104 atoms): 841 to 1,254 s each on 16 vCPUs (AMD EPYC, Intel Xeon)."]}